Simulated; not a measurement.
{"film": "amorphous In–Ga oxide (In:Ga = 1:1)", "defect": "an oxygen vacancy", "method": "Plane-wave PAW DFT in VASP 6.6.1, with the potentials In_d, Ga_d_GW, Zn, O and H, at 450 eV, in a periodic amorphous cell of about 72 metal atoms, made self-consistent at the one k-point (¼, ¼, ¼). Each run begins with a rough one in PBEsol, which in a charged cell gives a BRMIX warning, as it starts from neutral atoms. Every run is a single point at a structure that r²SCAN relaxed in our DFT code, in a cell that a learned potential had quenched. A defect's structure is a minimum from a search about one site. It needn't be the lowest there, nor its charge the stable one. The cell has one defect for about 100 O, and a uniform background cancels any charge. Its O are matched to the perfect film's by the least movement, which also names any vacant site, and a distance from the defect is from the nearest of that site and its H. r²SCAN and LAK are meta-GGAs, and HSE06 is a screened hybrid. A shift is a core electron's binding energy, as XPS sees it, less its element's mean in the perfect cell. An initial-state shift has no hole, and is that of the depth of r²SCAN's 1s level, for the metals too. A shift with the hole comes from the cost in total energy of taking an electron from one atom's O 1s, In 3d, Ga 2p or Zn 2p shell and out of the cell, while the valence electrons relax, without spin, and the atoms and the other core electrons are held. That cost less the 1s level's depth is set against its mean over eight O, or two atoms of that metal, drawn at random from the perfect cell, and the difference is added to the initial-state shift. A defect's cell is aligned with the perfect one on the levels of the half of the atoms that lie furthest from the defect. The atoms described are any hydroxyl's O, the nearest metal to any H on metal and, where electrons are trapped, the nearby metal or pair of metals whose spheres gain most s electrons in r²SCAN. Beside an H, those must also match the metals that hold the electrons in our DFT code. If that leaves no O or no metal, the most changed one is added, which is that within 4 Å whose 1s level the defect moves most, up or down. In, Ga and Zn count as bonded to O within 2.65, 2.35 and 2.5 Å, and to H within 2.45, 2.2 and 2.25, and H to O within 1.3.", "film's_making": "The film is modelled by 8 cubic, periodic and stoichiometric cells of 180 atoms, with no surface and no hydrogen of their own. A learned potential cooled each from a melt, at 10 K/ps from 1,900 to 700 K, at no pressure. r²SCAN relaxed the cells to zero pressure, though a cube keeps a shear stress of about 1 GPa, and aged them: it put a vacancy (neutral, and +2) or a proton at each O, or a hydride beside each metal atom, relaxed, undid that and relaxed again, and kept any form that was over 0.04 eV lower with no O–O or metal–metal bond. A wider search can still find lower ones. A sputtered or ALD film isn't made so, and its structure may differ.", "known_errors": "An initial-state shift can have the wrong sign beside a defect: in our first 450 or so defects, r²SCAN's hole added 0.4 to 1.0 eV at a hydroxyl, and took 0.3 to 1.0 eV from a metal with trapped electrons, 0.2 ± 0.1 from a hydride's metal and 0.1 ± 0.2 from an O beside a vacancy. Beside a charged defect that was alone, with no free carriers, the shifts would be roughly 0.2 eV higher for each positive charge and lower for each negative one, which can be 100% of them, and that isn't added. The few drawn atoms leave the zero of the shifts with a hole unsure by about 0.04 eV, or 8% of a shift of 0.5 eV. In five defects' cells, a cutoff of 600 eV or four k-points moved r²SCAN's shifts by at most 0.01 eV, or 2% of their mean size. Between gases, such shifts were within about 5% of those of PySCF with all electrons, though each metal had only two or three gases. No larger cell was tried, and no second code has repeated a film.", "lab_check": "Against hydroxyls' measured O 1s shifts in eight crystalline hydroxides and oxyhydroxides, r²SCAN's were 14% (0.16 eV) off on average, mostly too small, which passes our bar of 25%. LAK's and HSE06's were 12% off. In amorphous InGaZnO₄, ZnGa₂O₄ and ZnAl₂O₄, seven separations of O 1s from a metal's line, less the same in that metal's own oxide, were 92% (0.23 eV) off in r²SCAN, which misses that bar, though the sources themselves scatter by 0.1 to 0.3 eV. The shifts of metal–metal bonds in GaSe and InSe had the right sign and were 33% too small, but are too few for a test. No shift at a vacancy or a hydride was checked.", "series": "XPS shifts: oxygen vacancies in amorphous In–Ga oxide (In:Ga = 1:1)", "cell": {"name": "cell 7, site 133", "atoms_with_no_defect": "In36 Ga36 O108", "side_Å": 13.26, "film's_density_g/cm³": 6.02}, "charge": "0", "metals_about_the_vacant_site_in_the_perfect_film": "In3Ga", "atoms_within_4_Å_of_the_defect_or_described_below,_by_their_numbers_in_this_cell,_xyz_in_Å": "the vacant site: 0.00 0.00 0.00; In 28: 1.52 -0.22 -0.82; Ga 70: 0.25 0.31 1.80; In 34: -2.10 -0.78 0.06; O 89: -0.21 2.12 1.28; In 35: -0.34 2.44 -0.78; O 129: -2.16 1.28 -0.84; O 102: -1.53 -0.24 2.17; O 172: -1.50 -1.11 -1.93; O 177: 0.93 -1.50 2.09; O 169: 1.67 2.08 -1.02; O 145: 1.84 -2.29 -0.29; Ga 69: 0.46 -2.90 0.76; O 154: -1.33 -2.76 0.21; O 150: 1.56 0.08 -2.94; O 156: 3.59 0.10 -0.31; In 7: -1.83 0.54 -3.08; O 140: 1.00 0.90 3.45; O 115: -0.62 2.30 -3.00; In 17: -1.00 -3.09 -2.17", "about_this_form": ["In r²SCAN this form's highest filled level lies 0.3 to 0.7 eV under the conduction edge. "], "atoms": [{"line": "O 1s of atom 172", "is": "the most changed O within 4 Å", "neighbours_(and_how_many_O_each_metal_has)": "In at 2.04 Å (5 O), In at 2.06 Å (6 O), In at 2.10 Å (5 O)", "from_the_defect_Å": 2.69, "in_the_perfect_film": "In at 2.03 Å (5 O), In at 2.04 Å (6 O), In at 2.10 Å (6 O)", "moved_from_there_Å": 0.3, "initial-state_shift_in_r²SCAN_eV": -0.39, "of_which_the_change_from_the_perfect_film_eV": 0.33, "shift_with_the_hole_eV": {"r²SCAN": -0.61, "LAK": -0.63, "HSE06": -0.64}}, {"line": "In 3d of atom 28", "is": "a metal with a share of the trapped electrons", "neighbours": "O at 2.15, 2.15, 2.16 and 2.32 Å; nearest metal Ga at 2.96 Å", "from_the_defect_Å": 1.74, "in_the_perfect_film": "O at 2.07, 2.10, 2.11, 2.12 and 2.28 Å; nearest metal Ga at 3.17 Å", "moved_from_there_Å": 0.38, "s_electrons_gained_in_r²SCAN": 0.12, "initial-state_shift_in_r²SCAN_eV": -0.01, "of_which_the_change_from_the_perfect_film_eV": 0.1, "shift_with_the_hole_eV": {"r²SCAN": -0.81, "LAK": -0.82, "HSE06": -0.92}}, {"line": "Ga 2p of atom 70", "is": "a metal with a share of the trapped electrons", "neighbours": "O at 1.90, 1.90, 1.93 and 1.95 Å; nearest metal In at 2.96 Å", "from_the_defect_Å": 1.85, "in_the_perfect_film": "O at 1.88, 1.90, 1.92, 1.93 and 1.97 Å; nearest metal Ga at 3.04 Å", "moved_from_there_Å": 0.17, "s_electrons_gained_in_r²SCAN": 0.06, "initial-state_shift_in_r²SCAN_eV": 0.07, "of_which_the_change_from_the_perfect_film_eV": 0.3, "shift_with_the_hole_eV": {"r²SCAN": -0.57, "LAK": -0.63, "HSE06": -0.63}}], "other_atoms_within_4_Å": {"columns": "the atom (and its neighbours), its distance from the defect in Å, its initial-state shift in r²SCAN, and the change in that from the perfect film, in eV", "rows": ["In 34 (5 O, was 6 O) 2.25 0.04 0.43", "O 89 (InGa2) 2.48 0.04 0.23", "In 35 (5 O, was 6 O) 2.58 -0.08 0.23", "O 129 (In3Ga) 2.65 0.33 0.24", "O 102 (InGa2, was In2Ga2) 2.67 0.34 0.16", "O 177 (InGa2) 2.73 0.14 -0.01", "O 169 (In4) 2.86 -0.32 0.04", "O 145 (In2Ga) 2.95 -0.31 -0.14", "Ga 69 (4 O) 3.04 -0.01 -0.04", "O 154 (In3Ga) 3.07 -0.18 0.03", "O 150 (In3) 3.33 -0.37 -0.11", "O 156 (In2Ga) 3.60 -0.42 -0.18", "In 7 (5 O) 3.63 0.07 0.09", "O 140 (InGa2) 3.70 0.01 0.01", "O 115 (In4) 3.83 0.15 -0.02", "In 17 (6 O) 3.91 -0.36 0.15"]}, "initial-state_shifts_in_r²SCAN_of_the_cell's_107_O": {"mean_change_from_the_perfect_film_of_the_12_within_4_Å_eV": 0.05, "greatest_eV": {"here": 1.03, "at_the_same_sites_in_the_perfect_film": 1.08}, "number_over_+0.8_eV": {"here": 2, "at_the_same_sites_in_the_perfect_film": 2}}, "mean_seconds_for_one_hole_on_16_vCPUs,_with_the_last_two_starting_from_r²SCAN's_orbitals": {"the start in PBEsol": 345, "r²SCAN": 674, "LAK": 914, "HSE06": 3766}, "run_times": ["r²SCAN ground state, with core levels and field gradients, in VASP, 2 runs (179 to 180 atoms): 586 to 663 s each on 16 vCPUs (AMD EPYC).", "single points with a core hole in r²SCAN, then LAK, then HSE06, in VASP, 3 runs (179 atoms): 4,038 to 7,431 s each on 16 vCPUs (AMD EPYC, Intel Xeon).", "LAK ground state, with core levels and field gradients, in VASP (179 atoms): 1,007 s on 16 vCPUs (AMD EPYC).", "HSE06 ground state, with core levels and field gradients, in VASP (179 atoms): 3,357 s on 16 vCPUs (AMD EPYC)."]}